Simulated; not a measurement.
{"defect": "a vacancy of O", "place": "7.9 Å from the electrode's outer plane at interface 1, in the amorphous ZrO₂", "stack": "amorphous ZrO₂ between TiN(001) electrodes", "series": ["A vacancy of O, in a stack of amorphous ZrO₂ between TiN(001) electrodes, by its depth"], "model": "The clean cell has 286 atoms and an area of 116 Å², with sides of 10.8 and 10.8 Å. It repeats the electrode and the oxide with no vacuum, so it's a shorted capacitor with two interfaces, whose outer planes of metal are 19.0 Å apart. The electrode is 5 atomic planes of rock-salt TiN(001). It has r²SCAN's lattice. The oxide has its exact formula, with no further oxygen for the electrode. So thin a glass lies partly in layers along the electrodes. The learned potential PET-MAD melted the oxide and cooled it over 19 ps to its bulk's density, with springs that kept the electrode whole and the layers from mixing. r²SCAN took the lowest of 2 such stacks, moved oxygen between its faces and its middle to let out a frozen charge, tried 28 local disturbances on it (none of the last round lowered it by over 0.06 eV), and relaxed its atoms and period. It is one model, and a real interface has many structures. A barrier comes from a straight line through the oxide's inner potentials, extended towards the metal, though in a glass they can bend. ", "method": "Plane-wave PAW DFT, with waves that fade out about a cutoff of 510 eV and end at 561, a shifted 2×2×1 k-mesh and 0.2 eV of Gaussian smearing, extrapolated to none. The meta-GGA r²SCAN and the screened hybrid HSE06 each relaxed all the atoms, and the meta-GGA LAK is a single point on r²SCAN's structures. Each functional's last run had a search for lower electronic states, and a free spin unless a note says otherwise. A hybrid gives the oxide the widest gap of these, and is the least suited to the metal. The learned potential PET-MAD relaxed 11 starts at this site. r²SCAN relaxed 2 of the resulting forms and the unrelaxed site, and then the lowest with its ions moved as for a higher and a lower charge. HSE06 began from r²SCAN's lowest, from any near rival of another charge, from the unrelaxed site, and with those moves if a level lay near the Fermi level. Before r²SCAN's lowest form was chosen, another learned potential relaxed 64 distortions of the best so far, and r²SCAN relaxed 2 of the new forms that it gave. The lattice is the clean stack's. Every formation energy includes r²SCAN's step to a 4×4×1 mesh, which is −0.04 eV. The oxide's band edges are its bulk's in the same functional, lined up by the potential at its inner atoms. A glass's lie in the tails of its bands. The cell is neutral, so any charge on the defect comes from the electrodes, whose Fermi level sets it. Every value is for this cell's 8.6 × 10¹³ defects per cm², with no correction to a lone defect. Inside the oxide that density favours smaller charges, lowers a positive defect's levels and raises a negative one's. No value has vibrations or temperature.", "known_errors": "Against 10 measured barriers for electrons, in stacks with stoichiometric interfaces, HSE06 was 1.34 eV off on average (42% of their size), mostly too low. That failed our check, as it did no better between like cases than predicting no change. Against 8 measured barriers for electrons, in stacks with oxidised interfaces, HSE06 was 0.80 eV off on average (25% of their size), mostly too low. That failed our check, as it did no better between like cases than predicting no change. A defect's shift of the barrier had the measured sign in 9 of 9 cases in HSE06, as a median over sites, though 7 of those medians were under 0.1 eV. No formation energy or size of a shift was checked. Where this model's barriers differ from a real gate's, a defect inside the oxide can take another charge there, and its energy differs by about its charge times that. In r²SCAN, doubling the cell's area (at one k-point) lowered the formation energies of charged defects inside the oxide by 0.07 to 0.21 eV in HfO₂ (four cases, averaging 3.5% of their mean size) and by 0.4 to 0.5 eV in SiO₂ (three, 23%). It moved two in amorphous Al₂O₃ by −0.1 and +0.7 eV, the second of which had rebuilt the small cell's glass, and two at an interface by up to 0.06 eV. A harder search, from other random starts, agreed within 0.02 eV in 22 of 23 sampled cases, and lowered one O vacancy in a glass by 1.4 eV (23%). Both used only PET-MAD. Further starts from another learned potential lowered 5 of 50 cases by over 0.1 eV, by a median of 0.4 eV (19%) and up to 4.8, and the method says whether this case had those. No search annealed, so a lower form can still be missed, above all in a glass.", "notes": ["It's only metastable here: a relaxation in which the vacancy hopped or its surroundings rebonded gave a lower formation energy, of about 5.23 eV in r²SCAN.", "In HSE06 and r²SCAN the bonding also changed over 5 Å from the defect (5 bonds), which is particular to this model, and the bands' shifts include that dipole.", "In LAK and r²SCAN the oxide's inner atoms hold a little charge at the Fermi level, in the tails of the electrode's states or in states of their own.", "By a continuum model that is good to about a factor of two, with a charge of +2 its periodic copies raise the formation energy by roughly 0.2 eV, against a lone defect's between the same electrodes.", "In HSE06 the spins of far atoms differ from the clean stack's, which adds noise to that energy."], "conventions": "A formation energy exchanges atoms with O₂ molecules. Edges and peaks count from the Fermi level, and the near atoms' places from the defect, with z rising through the oxide from interface 1 to 2. The barrier runs from the Fermi level to the oxide's conduction edge, and HSE06's is for its own relaxed stack. The bands' shift fades towards a far electrode because the two are shorted. A peak is one in the density of Kohn–Sham states on the oxide's atoms near the defect, between −5 and +2.8 eV, and isn't a charge transition level. An orbital of both spins that lay wholly on those atoms would count as two states. The defect's charge state counts from the clean site, and is inferred from the count of electrons, the spin and the electrode's gain of Bader electrons, where those agree. Other charge states are given if they were found within 0.7 eV in r²SCAN, or 0.35 in HSE06. The electrode's gain is a tenth to four fifths of the charge, since the oxide's polarisation offsets part of it, and its outer layer can take part. The energy of moving this site's O atom elsewhere is the vacancy's formation energy plus that of the O in its new place, in a separate cell with r²SCAN's structure, so the two don't interact. A negative scavenging energy means that the electrode's interior would take it.", "the_site_in_the_clean_stack_in_r²SCAN": [{"atom": "O147", "bonds_angstrom": ["Zr 2.09", "Zr 2.16", "Zr 2.40", "Zr 2.42"], "bader_charge": -1.36}], "formation_energy_eV": {"HSE06": 5.47, "LAK": 5.84, "r²SCAN": 5.8}, "inferred_charge_state": {"HSE06": "+2", "LAK": "not clear", "r²SCAN": "not clear"}, "scavenging_energies_eV": {"between the electrode's inner atoms": {"HSE06": 7.04, "LAK": 7.8, "r²SCAN": 7.42}, "in a vacancy of N that the electrode already has": {"HSE06": 1.45, "LAK": 1.35, "r²SCAN": 1.18}}, "agreement_of_the_functionals": {"formation_energy": "the same sign in all, with a spread of 0.37 eV, or 6% of its mean size"}, "relaxed_structure": {"HSE06": {"bonds_angstrom": {"Zr150": {"O204": 1.94, "O181": 2.02, "O265": 2.13, "O206": 2.14, "O260": 2.15, "O258": 2.35}, "Zr183": {"O271": 1.97, "O282": 1.98, "O231": 2.05, "O227": 2.05, "O140": 2.26}, "Zr281": {"O162": 1.89, "O225": 2.01, "O260": 2.02, "O269": 2.21, "O185": 2.24}, "Zr266": {"O179": 1.96, "O185": 2.06, "O211": 2.09, "O221": 2.18, "O146": 2.18, "O173": 2.3}}, "distances_across_the_vacancy_angstrom": {"Zr150–Zr281": {"now": 3.44, "clean": 3.2}, "Zr183–Zr281": {"now": 4.59, "clean": 3.37}, "Zr150–Zr183": {"now": 4.11, "clean": 3.37}, "Zr281–Zr266": {"now": 3.88, "clean": 3.64}, "Zr150–Zr266": {"now": 4.41, "clean": 4.04}, "Zr183–Zr266": {"now": 5.26, "clean": 4.09}}, "new_bonds_between_host_atoms_angstrom": {"O140–Zr183": 2.26, "Zr183–O231": 2.05, "Zr209–O211": 2.4}, "broken_bonds_angstrom": {"Zr131–O243": 2.93, "O174–Zr223": 3.21, "Zr183–O206": 2.95, "Zr183–O225": 3.23, "Zr196–O229": 2.88, "O198–Zr202": 2.94}, "largest_move_of_a_host_atom_angstrom": {"within 5 Å": 1.19, "beyond": 0.47}, "near_atoms_angstrom": {"O271": [1.65, -0.53, 1.3], "Zr150": [-0.5, 2.08, 0.46], "O225": [1.1, -0.86, -1.83], "O181": [-1.67, 0.74, 1.41], "O185": [-1.84, -0.96, -1.31], "O260": [0.24, 1.97, -1.56], "Zr281": [-0.4, 0.3, -2.49], "Zr266": [-1.44, -2.23, 0.27], "O211": [-1.0, -1.73, 2.25], "O258": [-2.35, 1.76, -0.97], "O206": [1.54, 2.71, 0.41], "O265": [0.3, 2.07, 2.43], "Zr183": [3.19, 0.27, 0.36], "Zr210": [-2.13, 2.33], "O221": [0.22, -3.48, 0.92], "Zr169": [-3.53, 0.31], "Zr217": [-0.8, 0.74, 3.47], "O146": [-3.28, -1.37, 1.07], "O282": [3.26, 1.5, -1.19], "O173": [-0.78, -3.56, -1.48], "O204": [-1.69, 3.52, 0.99], "O227": [3.76, -1.4], "O162": [0.25, 0.58, -4.24], "O269": [-2.06, -0.21, -3.86], "O140": [3.73, 2.04, 1.65], "O179": [-2.46, -3.9, 0.24], "O231": [4.95, -0.26, 1.29]}}, "r²SCAN": {"bonds_angstrom": {"Zr150": {"O204": 1.95, "O181": 2.03, "O265": 2.13, "O206": 2.13, "O260": 2.14, "O258": 2.4}, "Zr183": {"O282": 1.98, "O271": 1.99, "O231": 2.07, "O227": 2.08, "O140": 2.25, "O206": 2.78}, "Zr281": {"O162": 1.9, "O260": 2.04, "O225": 2.06, "O269": 2.18, "O185": 2.28, "O258": 2.6}, "Zr266": {"O179": 1.97, "O185": 2.05, "O211": 2.11, "O221": 2.19, "O146": 2.2, "O173": 2.29}}, "distances_across_the_vacancy_angstrom": {"Zr150–Zr281": {"now": 3.38, "clean": 3.2}, "Zr150–Zr183": {"now": 3.97, "clean": 3.36}, "Zr183–Zr281": {"now": 4.65, "clean": 3.41}, "Zr281–Zr266": {"now": 3.9, "clean": 3.62}, "Zr150–Zr266": {"now": 4.42, "clean": 4.05}, "Zr183–Zr266": {"now": 5.25, "clean": 4.08}}, "new_bonds_between_host_atoms_angstrom": {"O140–Zr183": 2.25, "Zr169–O185": 2.82, "Zr183–O231": 2.07}, "broken_bonds_angstrom": {"Zr131–O243": 3.09, "Zr169–O231": 2.83, "O174–Zr223": 3.17, "Zr183–O225": 3.25, "Zr196–O229": 3.04, "O198–Zr202": 2.94, "O228–Zr242": 2.92}, "largest_move_of_a_host_atom_angstrom": {"within 5 Å": 1.15, "beyond": 0.49}}, "r²SCAN's other form, which is the lowest in LAK": {"bonds_angstrom": {"Zr150": {"O204": 2.06, "O181": 2.13, "O206": 2.14, "O260": 2.16, "O265": 2.17, "O258": 2.41}, "Zr183": {"O271": 1.96, "O282": 1.98, "O227": 2.07, "O231": 2.09, "O140": 2.24, "O206": 2.83}, "Zr281": {"O162": 1.95, "O225": 2.04, "O260": 2.05, "O185": 2.22, "O269": 2.24, "O258": 2.67}, "Zr266": {"O179": 2.0, "O185": 2.04, "O211": 2.11, "O146": 2.18, "O221": 2.19, "O173": 2.3}}, "distances_across_the_vacancy_angstrom": {"Zr150–Zr281": {"now": 3.2, "clean": 3.2}, "Zr150–Zr183": {"now": 4.03, "clean": 3.36}, "Zr183–Zr281": {"now": 4.54, "clean": 3.41}, "Zr281–Zr266": {"now": 3.77, "clean": 3.62}, "Zr150–Zr266": {"now": 4.33, "clean": 4.05}, "Zr183–Zr266": {"now": 5.25, "clean": 4.08}}, "new_bonds_between_host_atoms_angstrom": {"O140–Zr183": 2.24, "Zr183–O231": 2.09}, "broken_bonds_angstrom": {"O174–Zr223": 3.09, "Zr183–O225": 3.15, "O198–Zr202": 2.9}, "largest_move_of_a_host_atom_angstrom": {"within 5 Å": 1.17, "beyond": 0.45}}}, "other_minima_without_the_electronic_search": {"HSE06": [{"eV_higher": 0.14, "spin_in_the_oxide_muB": 1.3}, {"eV_higher": 0.36, "spin_in_the_oxide_muB": 0.4}, {"eV_higher": 0.4}], "r²SCAN": [{"eV_higher": 0.09, "spin_in_the_oxide_muB": 1.3}, {"eV_higher": 0.19, "spin_in_the_oxide_muB": 0.4}, {"eV_higher": 0.23, "spin_in_the_oxide_muB": 0.4}]}, "electrons": {"HSE06": {"oxide_edges_nearest_the_defect_in_the_clean_stack_eV": {"valence": -3.98}, "those_edges_as_the_layer_of_defects_shifts_them_eV": {"valence": -4.46, "conduction": 0.61}, "peaks_that_it_adds_in_that_gap": "none found", "bader_electrons_gained_by_the_electrode": 0.8, "bader_charges": {"Zr150": 2.65, "Zr183": 2.67, "Zr281": 2.62, "Zr266": 2.65}, "their_changes_from_the_clean_stack": {"Zr150": -0.04, "Zr183": 0.0, "Zr281": -0.04, "Zr266": -0.06}, "spin_on_the_near_atoms_muB": 0.0, "shift_of_the_oxide's_bands_eV_by_distance_from_that_interface": {"4 Å": -0.24, "7 Å": -0.44, "10 Å": -0.41, "13 Å": -0.24, "15 Å": -0.15}}, "LAK": {"oxide_edges_nearest_the_defect_in_the_clean_stack_eV": {"valence": -3.42}, "those_edges_as_the_layer_of_defects_shifts_them_eV": {"valence": -3.69, "conduction": 0.4}, "peaks_that_it_adds_in_that_gap": [{"eV": -0.45, "state": "filled", "states_on_the_near_atoms": 0.8, "mostly_on": ["Zr150", "Zr281"]}], "bader_electrons_gained_by_the_electrode": 0.58, "bader_charges": {"Zr150": 2.25, "Zr183": 2.65, "Zr281": 2.53, "Zr266": 2.63}, "their_changes_from_the_clean_stack": {"Zr150": -0.42, "Zr183": 0.0, "Zr281": -0.12, "Zr266": -0.07}, "spin_on_the_near_atoms_muB": 0.85, "shift_of_the_oxide's_bands_eV_by_distance_from_that_interface": {"4 Å": -0.11, "7 Å": -0.23, "10 Å": -0.24, "13 Å": -0.15, "15 Å": -0.12}}, "r²SCAN": {"oxide_edges_nearest_the_defect_in_the_clean_stack_eV": {"valence": -3.3}, "those_edges_as_the_layer_of_defects_shifts_them_eV": {"valence": -3.78, "conduction": 0.21}, "peaks_that_it_adds_in_that_gap": "none found", "bader_electrons_gained_by_the_electrode": 0.88, "bader_charges": {"Zr150": 2.59, "Zr183": 2.62, "Zr281": 2.58, "Zr266": 2.6}, "their_changes_from_the_clean_stack": {"Zr150": -0.04, "Zr183": 0.0, "Zr281": -0.03, "Zr266": -0.06}, "spin_on_the_near_atoms_muB": 0.0, "shift_of_the_oxide's_bands_eV_by_distance_from_that_interface": {"4 Å": -0.28, "7 Å": -0.45, "10 Å": -0.39, "13 Å": -0.24, "15 Å": -0.21}}}, "run_times": ["search of the defect's forms with the learned potential PET-MAD, 5 runs (285 to 287 atoms): 109 to 317 s each on 16 vCPUs (AMD EPYC, Intel Xeon).", "relaxation with r²SCAN, 25 runs (285 to 287 atoms): 113 to 3,338 s each on 16 vCPUs (AMD EPYC, Intel Xeon).", "single point with r²SCAN, 8 runs (285 to 287 atoms): 1,053 to 2,444 s each on 16 vCPUs (AMD EPYC, Intel Xeon).", "relaxations with a learned potential, and not DFT, 5 runs (285 to 287 atoms): 9 to 14 s each on one shared H100.", "single point with r²SCAN, 6 runs (285 to 287 atoms): 651 to 1,244 s each on 32 vCPUs (AMD EPYC, Intel Xeon).", "single point with HSE06, 4 runs (285 to 287 atoms): 179 to 397 s each on one H200.", "relaxation with HSE06, 6 runs (285 to 286 atoms): 37 to 152 s each on one H100.", "single point with HSE06, 4 runs (285 to 287 atoms): 239 to 479 s each on one H100.", "single point with LAK, 8 runs (285 to 287 atoms): 1,335 to 3,223 s each on 16 vCPUs (AMD EPYC, Intel Xeon, Intel Xeon 6975P-C).", "survey of an interstitial's places with the learned potential PET-MAD, 2 runs (287 atoms): 127 to 175 s each on 16 vCPUs (AMD EPYC, Intel Xeon).", "single point with PBEsol, 5 runs (285 to 287 atoms): 703 to 1,894 s each on 16 vCPUs (AMD EPYC, Intel Xeon)."]}